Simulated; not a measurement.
{"formula": "MnSc2VO6", "space_group": "P1", "property": "electric field gradients and quadrupole couplings", "method": {"name": "r²SCAN+U (U = 1.7 eV on Mn and 1 eV on V)", "program": "dft", "known_error": "In our tests on 74 crystals, none a known magnet or with a U, 83 quadrupole couplings lay typically 10% from the measured ones, but small ones can be far off, and in four salts with nearly degenerate d orbitals Fe's Mössbauer splittings were mostly 1.6 to 3 times too large."}, "notes": ["The gradients are for atoms at rest. Vzz is the tensor's principal value of largest size. A coupling is the size of eQVzz/h, for the isotope's tabulated quadrupole moment Q (Stone, IAEA, INDC(NDS)-0833, 2021). A site's number counts its element's sites in the structure's order.", "The gradients are those of the magnetic state, whose order, uneven filling of the orbitals or slight distortion can give a site a gradient or an asymmetry that the structure's symmetry forbids. Where it makes a site's atoms differ, the largest is given. An NQR line leaves out the hyperfine field of that order, which would split it.", "The remaining notes are on the crystal's structure and ground state.", "In our tests on oxides, the gap in r²SCAN with a U missed measured ones by 0.5 eV on average, and was about as often too wide as too narrow.", "r²SCAN+U can choose the wrong magnetic order, or give one to a crystal that really has none."], "caution": "Some of these results are doubtful; see the notes after them.", "values": {"sites": {"Mn": {"Vzz_1e21_V_per_m2": 3.7, "asymmetry": 0.22, "isotope": "55Mn", "quadrupole_coupling_size_MHz": 29.6, "highest_NQR_line_MHz": 8.78}, "Sc1": {"Vzz_1e21_V_per_m2": 2.95, "asymmetry": 0.37, "isotope": "45Sc", "quadrupole_coupling_size_MHz": 15.7, "highest_NQR_line_MHz": 3.32}, "Sc2": {"Vzz_1e21_V_per_m2": -1.38, "asymmetry": 0.96, "isotope": "45Sc", "quadrupole_coupling_size_MHz": 7.35, "highest_NQR_line_MHz": 1.42}, "V": {"Vzz_1e21_V_per_m2": 6.04, "asymmetry": 0.06, "Vzz_axis": "towards a neighbouring O", "isotope": "51V", "quadrupole_coupling_size_MHz": 7.59, "highest_NQR_line_MHz": 1.63}, "O1": {"Vzz_1e21_V_per_m2": 3.8, "asymmetry": 0.49, "isotope": "17O", "quadrupole_coupling_size_MHz": 2.35, "highest_NQR_line_MHz": 0.677}, "O2": {"Vzz_1e21_V_per_m2": 3.29, "asymmetry": 0.43, "isotope": "17O", "quadrupole_coupling_size_MHz": 2.04, "highest_NQR_line_MHz": 0.592}, "O3": {"Vzz_1e21_V_per_m2": 3.56, "asymmetry": 0.81, "isotope": "17O", "quadrupole_coupling_size_MHz": 2.21, "highest_NQR_line_MHz": 0.602}, "O4": {"Vzz_1e21_V_per_m2": 3.9, "asymmetry": 0.29, "isotope": "17O", "quadrupole_coupling_size_MHz": 2.41, "highest_NQR_line_MHz": 0.713}, "O5": {"Vzz_1e21_V_per_m2": -1.87, "asymmetry": 0.98, "isotope": "17O", "quadrupole_coupling_size_MHz": 1.16, "highest_NQR_line_MHz": 0.307}, "O6": {"Vzz_1e21_V_per_m2": 3.66, "asymmetry": 0.41, "isotope": "17O", "quadrupole_coupling_size_MHz": 2.26, "highest_NQR_line_MHz": 0.658}}}, "structure": {"cell": {"a": 5.204, "b": 5.241, "c": 5.567, "alpha": 61.95, "beta": 62.65, "gamma": 60.47}, "sites": [["Mn", "1a", 0, 0, 0], ["Sc", "1a", 0.2139, 0.2097, 0.3533], ["Sc", "1a", 0.7119, 0.7239, 0.8461], ["V", "1a", 0.5074, 0.5161, 0.4639], ["O", "1a", 0.1297, 0.788, 0.6538], ["O", "1a", 0.3194, 0.6021, 0.1805], ["O", "1a", 0.4046, 0.1402, 0.659], ["O", "1a", 0.5982, 0.9034, 0.1695], ["O", "1a", 0.7659, 0.4277, 0.6476], ["O", "1a", 0.8923, 0.3235, 0.1731]], "relaxed_in": "r²SCAN+U (U = 1.7 eV on Mn and 1 eV on V)", "starting_structure": "a calculated one from the Alexandria database"}, "ground_state": {"method": "r²SCAN+U", "program": "dft", "energy_above_hull_meV_per_atom": 46, "magnetic_order": "antiferromagnetic"}, "notes_on_the_results": {"notes": ["By Löwdin's projections, V's d orbitals hold 3.16 electrons, and dxy + dx²−y² − (dxz + dyz)/2 − dz² is +0.58, with z along the axis of Vzz. These counts move charge from anions to cations, so they compare only between sites with like neighbours, and to about 0.03 electron. A positive imbalance makes Vzz more positive, but uneven p orbitals, which aren't counted, often outweigh it.", "Where the asymmetry is near 1, Vzz's sign and axis say little.", "The remaining notes are on the crystal's structure and ground state.", "The electrons with a U may settle in several states, and this is the lowest that a search found in this cell."]}, "run_times": {"this_property": ["r²SCAN+U single point with electric field gradients (20 atoms, 192 k-points, spin-polarised): 84 s on 16 vCPUs (AMD EPYC).", "r²SCAN+U single point (20 atoms, 192 k-points, spin-polarised): 99 s on 16 vCPUs (AMD EPYC).", "Together these used 49 vCPU-minutes."]}}